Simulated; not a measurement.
{"conductor": "IrAl (CsCl type)", "space_group": "Pm-3m (221)", "shape": "a free-standing (100) film with both faces ending in Al", "atoms_in_the_bare_cut's_repeat": "Al3Ir2", "nominal_thickness_nm_at_r²SCAN's_lattice": 0.75, "series": ["The (100) films of IrAl (CsCl type) with both faces ending in Al", "Conductors' bare films of about 0.7 nm in thickness"], "about": "The ballistic conductance counts the channels that are open along the current, with the atoms at rest. It's the most that this perfect periodic structure could pass, with ideal contacts, and isn't a resistivity: a real line conducts far less once it's longer than a mean free path, and roughness can scatter its surface's states most.", "method": "Plane-wave PAW DFT in VASP, in r²SCAN, PBEsol, RPBE and PBEsol+SOC, at 450 eV, with the datasets Al and Ir, about 15 Å of vacuum and no dipole correction. The structure is r²SCAN's, and in PBEsol and RPBE it's scaled evenly to that method's own bulk volume, without being relaxed again. PBEsol+SOC adds spin–orbit coupling to PBEsol's converged potential from a run with no spin, without further self-consistency. The self-consistent run, which gives the work function, has a Gaussian smearing of 0.06 eV, and k-points that span 60 Å or more. In its fixed potential we took the bands and their slopes at 267 k-points in r²SCAN, on a mesh that is 2 times as fine near the Fermi level. Our own script then continued each level linearly across its cell of that mesh, found the chemical potential at 300 K, and averaged the number of open channels over the electrons' energies. The bulk's values are calculated likewise, along the same direction. The nominal thickness is that of a layer that holds the conductor's atoms at the bulk's mean volume for an atom. The excess energy is at 0 K, over as much of the bulk crystal as its atoms make, with the rest as Al metal. That is a lower bound, as the conductor may form a richer compound before it can stand beside that element. 1 fΩ m² is 10⁻¹⁵ Ω m², and one quantum is 77.5 µS.", "structure_found_by": "It's a flat cut through the crystal. It keeps r²SCAN's bulk lattice along its plane, in the shortest repeat. PBEsol relaxed all its atoms, both as cut and from a shaken start with no symmetry. The shaken one ended no lower, to within 4 meV, so r²SCAN then relaxed the other. Longer repeats and other packings weren't searched, so it needn't be the lowest form, and a real film might reconstruct or break up. r²SCAN's relaxation has 0.1 eV of smearing, and k-points that span 40 Å or more. With those it also tried a start with parallel moments and one with mixed signs. The cell is 0.084 eV lower with moments, so it was relaxed again with them, and the other methods start from those. Each method's final run also started from larger moments, whose state is taken, with no further relaxation, if it's over 3 meV lower. Another magnetic order may be lower still.", "tests": "Our sums gave free electrons' exact conductance within 1% in one, two and three dimensions, but they can miscount at a node or a small gap, usually upwards, unless the mesh there is very fine. Several metals' bulk conductances are within about 1% of those that a second code, our DFT code, gave by another method, and CoSi's and CuAl2's within 3%. A finer mesh moved most tested bulks' by at most about 1%. In seven films, of Cu, Ru, Mo, NiAl, MoP, CoSi and NbAs, a cutoff of 600 eV, 5 Å more vacuum, denser k-points or a finer mesh for the bands moved r²SCAN's conductance by at most 1.1%, its excess energy by 0.4% and its work function by 0.03 eV (0.7%). ", "lab_check": "The conductance hasn't been checked against measurements. The work functions missed our check, on 24 clean faces of ten elements, in films of 1.5 nm or more, against Derry, Kern and Worth's recommended values (as arXiv:1902.07811 quotes them). On average r²SCAN's were 0.28 eV (5.9%) off, PBEsol's 0.20 eV (4.2%) and RPBE's 0.41 eV (8.7%), mostly too low, where our mark was 5%. Their changes between faces were 38 to 43% off, against a mark of 35%, though about 89% had the right sign.", "doubts": ["Some of these results are doubtful; see the notes after them."], "results": {"r²SCAN": {"ballistic_conductance_along": {"[010]": {"in_quanta_of_2e2_over_h_per_nm_of_width": 4.2, "per_area_of_the_cross_section_per_fOhm_m2": 0.434, "the_bulk's_per_fOhm_m2": 0.322, "over_the_bulk's": 1.35, "quanta_with_the_chemical_potential_shifted_by_eV": {"-0.2": 4.73, "-0.1": 4.38, "+0.1": 4.34, "+0.2": 4.84}, "percent_in_the_up_spin": 50, "conductivity_over_the_bulk's_if_all_states_had_one_lifetime": 0.947}, "[011]": {"in_quanta_of_2e2_over_h_per_nm_of_width": 3.99, "per_area_of_the_cross_section_per_fOhm_m2": 0.413, "the_bulk's_per_fOhm_m2": 0.306, "over_the_bulk's": 1.35, "quanta_with_the_chemical_potential_shifted_by_eV": {"-0.2": 4.48, "-0.1": 4.19, "+0.1": 4.06, "+0.2": 4.4}, "percent_in_the_up_spin": 50, "conductivity_over_the_bulk's_if_all_states_had_one_lifetime": 0.947}}, "density_of_states_at_the_chemical_potential_per_eV_and_atom_of_the_conductor": 0.268, "the_bulk's_density_of_states": 0.181, "work_function_eV": 4.26, "excess_energy_eV_per_atom": 0.365, "excess_energy_per_nominal_surface_J_m2": 1.63, "moments_in_the_atoms'_spheres_muB": {"least": -0.12, "most": 0.12, "sum": 0.0}}, "PBEsol": {"lengths_scaled_by": 0.9989, "ballistic_conductance_along": {"[010]": {"in_quanta_of_2e2_over_h_per_nm_of_width": 5.56, "per_area_of_the_cross_section_per_fOhm_m2": 0.576, "the_bulk's_per_fOhm_m2": 0.343, "over_the_bulk's": 1.68, "quanta_with_the_chemical_potential_shifted_by_eV": {"-0.2": 5.41, "-0.1": 5.48, "+0.1": 6.6, "+0.2": 8.57}, "percent_in_the_up_spin": 50, "conductivity_over_the_bulk's_if_all_states_had_one_lifetime": 0.932}, "[011]": {"in_quanta_of_2e2_over_h_per_nm_of_width": 5.01, "per_area_of_the_cross_section_per_fOhm_m2": 0.519, "the_bulk's_per_fOhm_m2": 0.321, "over_the_bulk's": 1.62, "quanta_with_the_chemical_potential_shifted_by_eV": {"-0.2": 4.74, "-0.1": 4.94, "+0.1": 5.93, "+0.2": 7.57}, "percent_in_the_up_spin": 50, "conductivity_over_the_bulk's_if_all_states_had_one_lifetime": 0.932}}, "density_of_states_at_the_chemical_potential_per_eV_and_atom_of_the_conductor": 0.457, "the_bulk's_density_of_states": 0.194, "work_function_eV": 4.26, "excess_energy_eV_per_atom": 0.386, "excess_energy_per_nominal_surface_J_m2": 1.73, "moments_in_the_atoms'_spheres_muB": {"least": -0.06, "most": 0.06, "sum": 0.0}}, "RPBE": {"lengths_scaled_by": 1.0122, "ballistic_conductance_along": {"[010]": {"in_quanta_of_2e2_over_h_per_nm_of_width": 5.08, "per_area_of_the_cross_section_per_fOhm_m2": 0.52, "the_bulk's_per_fOhm_m2": 0.345, "over_the_bulk's": 1.51, "quanta_with_the_chemical_potential_shifted_by_eV": {"-0.2": 5.04, "-0.1": 4.82, "+0.1": 5.42, "+0.2": 7.15}, "percent_in_the_up_spin": 50, "conductivity_over_the_bulk's_if_all_states_had_one_lifetime": 0.883}, "[011]": {"in_quanta_of_2e2_over_h_per_nm_of_width": 4.71, "per_area_of_the_cross_section_per_fOhm_m2": 0.482, "the_bulk's_per_fOhm_m2": 0.321, "over_the_bulk's": 1.5, "quanta_with_the_chemical_potential_shifted_by_eV": {"-0.2": 4.65, "-0.1": 4.46, "+0.1": 4.92, "+0.2": 6.54}, "percent_in_the_up_spin": 50, "conductivity_over_the_bulk's_if_all_states_had_one_lifetime": 0.883}}, "density_of_states_at_the_chemical_potential_per_eV_and_atom_of_the_conductor": 0.435, "the_bulk's_density_of_states": 0.21, "work_function_eV": 4.08, "excess_energy_eV_per_atom": 0.334, "excess_energy_per_nominal_surface_J_m2": 1.46, "moments_in_the_atoms'_spheres_muB": {"least": -0.09, "most": 0.09, "sum": 0.0}}, "PBEsol+SOC": {"lengths_scaled_by": 0.9989, "ballistic_conductance_along": {"[010]": {"in_quanta_of_2e2_over_h_per_nm_of_width": 6.75, "per_area_of_the_cross_section_per_fOhm_m2": 0.7, "the_bulk's_per_fOhm_m2": 0.326, "over_the_bulk's": 2.15, "quanta_with_the_chemical_potential_shifted_by_eV": {"-0.2": 4.57, "-0.1": 5.43, "+0.1": 7.5, "+0.2": 8.06}, "conductivity_over_the_bulk's_if_all_states_had_one_lifetime": 1.11}, "[011]": {"in_quanta_of_2e2_over_h_per_nm_of_width": 6.21, "per_area_of_the_cross_section_per_fOhm_m2": 0.644, "the_bulk's_per_fOhm_m2": 0.307, "over_the_bulk's": 2.1, "quanta_with_the_chemical_potential_shifted_by_eV": {"-0.2": 3.85, "-0.1": 4.62, "+0.1": 6.95, "+0.2": 7.26}, "conductivity_over_the_bulk's_if_all_states_had_one_lifetime": 1.11}}, "density_of_states_at_the_chemical_potential_per_eV_and_atom_of_the_conductor": 0.802, "the_bulk's_density_of_states": 0.198}}, "agreement_on_the_conductance_per_area": {"[010]": {"range_across_methods_as_percent_of_their_mean": 48, "it_is": "above the bulk's in every method"}, "[011]": {"range_across_methods_as_percent_of_their_mean": 45, "it_is": "above the bulk's in every method"}}, "inside_the_film": {"about": "In r²SCAN. The shares of the conductance along [010] weigh each state by its projections on the atoms' spheres, which favour d orbitals.", "layers": 5, "spacings_of_the_top_layers_in_the_bulk_and_here_A": [[1.497, 1.467], [1.497, 1.577], [1.497, 1.577]], "percent_of_the_conductance_by_layer_from_the_top": [["Al", 12.8], ["Ir", 36.3], ["Al", 1.8], ["Ir", 36.3], ["Al", 12.8]]}, "structure_in_r²SCAN": {"repeat_A": [[2.994, 0.0, 0.0], [0.0, 2.994, 0.0]], "currents'_directions": {"[010]": [1.0, 0.0, 0.0], "[011]": [0.707, 0.707, 0.0]}, "atoms_A": [["Al", 1.497, 1.497, 7.456], ["Ir", 2.994, 2.994, 8.923], ["Al", 1.497, 1.497, 10.5], ["Ir", 2.994, 2.994, 12.077], ["Al", 1.497, 1.497, 13.544]], "their_moments_muB": [-0.09, -0.12, 0.0, 0.12, 0.09]}, "notes_on_the_results": {"doubts": ["It has moments in r²SCAN, unlike the bulk in these runs. r²SCAN tends to overestimate a metal's moments, so they may be too large or spurious.", "PBEsol's state has some spin, which PBEsol+SOC leaves out, so their difference needn't have the size, or even the sign, of spin–orbit coupling's own effect."]}, "run_times": ["r²SCAN relaxation of a bulk crystal, in VASP, 4 runs (1 to 2 atoms): 12 to 30 s each on 16 vCPUs (AMD EPYC, Intel Xeon).", "r²SCAN bands of a bulk crystal, in VASP (2 atoms): 259 s on 16 vCPUs (AMD EPYC).", "PBEsol relaxation of a bulk crystal, in VASP, 4 runs (1 to 2 atoms): 6 to 9 s each on 16 vCPUs (AMD EPYC, Intel Xeon).", "PBEsol bands of a bulk crystal, in VASP (2 atoms): 107 s on 16 vCPUs (AMD EPYC).", "RPBE relaxation of a bulk crystal, in VASP, 4 runs (1 to 2 atoms): 5 to 11 s each on 16 vCPUs (AMD EPYC, Intel Xeon).", "RPBE bands of a bulk crystal, in VASP (2 atoms): 81 s on 16 vCPUs (AMD EPYC).", "PBEsol bands with spin–orbit coupling of a bulk crystal, in VASP (2 atoms): 202 s on 16 vCPUs (Intel Xeon).", "PBEsol relaxation of a film, in VASP, 2 runs (5 atoms): 45 to 123 s each on 16 vCPUs (AMD EPYC).", "r²SCAN relaxation of a film, in VASP, 2 runs (5 atoms): 110 to 271 s each on 16 vCPUs (AMD EPYC).", "r²SCAN single point of a film, in VASP, 3 runs (5 atoms): 235 to 427 s each on 16 vCPUs (AMD EPYC, Intel Xeon).", "r²SCAN bands of a film, in VASP (5 atoms): 901 s on 16 vCPUs (Intel Xeon).", "r²SCAN single point of a bulk crystal, in VASP, 2 runs (1 to 2 atoms): 20 to 90 s each on 16 vCPUs (AMD EPYC).", "PBEsol bands of a film, in VASP (5 atoms): 757 s on 16 vCPUs (AMD EPYC).", "PBEsol single point of a film, in VASP (5 atoms): 134 s on 16 vCPUs (Intel Xeon).", "PBEsol single point of a bulk crystal, in VASP, 2 runs (1 to 2 atoms): 5 to 29 s each on 16 vCPUs (AMD EPYC).", "RPBE bands of a film, in VASP (5 atoms): 411 s on 16 vCPUs (Intel Xeon).", "RPBE single point of a film, in VASP (5 atoms): 90 s on 16 vCPUs (Intel Xeon).", "RPBE single point of a bulk crystal, in VASP, 2 runs (1 to 2 atoms): 32 to 37 s each on 16 vCPUs (AMD EPYC).", "PBEsol bands with spin–orbit coupling of a film, in VASP (5 atoms): 1,414 s on 16 vCPUs (AMD EPYC)."]}